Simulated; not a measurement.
{"formula": "Ba2SrCa", "space_group": "P2/m", "property": "relaxed structure and formation energy", "method": {"name": "r²SCAN", "program": "dft", "known_error": "On alloys and other crystals with few anions or none in our tests, it missed measured formation enthalpies by 0.05 eV per atom and volumes by 1.5% on average. Its competing phases and elements may have used any of our builds. Put on one zero, their energies agreed within 0.13 meV per atom in nine of ten, but about one magnetic run in fifty ended in another state."}, "notes": ["A learned potential took the relaxation's first steps, and DFT finished it. No distortion of lower symmetry was looked for, except any that an order of spins or orbitals brings, so the crystal may be unstable against one.", "The hull is built from a list of measured and predicted phases of these elements, in the same method. Most of those were relaxed by a learned potential and then loosely by DFT, which in a few left the potential's cell as it was.", "The states at the Fermi level are averaged over about 0.1 eV.", "The formation energy is relative to bcc Ba, fcc Sr (ferromagnetic in r²SCAN, unlike the real metal; the moments lower that metal by about 8 meV per Sr atom) and fcc Ca."], "caution": "Some of these results are doubtful; see the notes after them.", "structure": {"cell": {"a": 4.241, "b": 6.476, "c": 8.804, "beta": 108.11}, "sites": [["Ba", "2m", 0.2354, 0, 0.7437], ["Sr", "1b", 0, 0.5, 0], ["Ca", "1h", 0.5, 0.5, 0.5]], "relaxed_in": "r²SCAN", "before_relaxation": {"source": "a calculated one from the Alexandria database", "space_group": "P2/m", "cell": {"a": 4.151, "b": 6.676, "c": 8.077, "beta": 101.73}, "sites": [["Ba", "2m", 0.2534, 0, 0.7453], ["Sr", "1b", 0, 0.5, 0], ["Ca", "1h", 0.5, 0.5, 0.5]]}}, "values": {"formation_energy_eV_per_atom": 0.011, "energy_above_hull_meV_per_atom": 26, "cohesive_energy_eV_per_atom": 1.98, "band_gap_eV": 0.0, "states_at_fermi_level_per_eV_per_atom": 1.06, "unenhanced_sommerfeld_coefficient_mJ_per_K2_per_mol_of_atoms": 2.5, "density_g_per_cm3": 2.91, "volume_Å3_per_atom": 57.45, "magnetic_order": "antiferromagnetic", "kind_of_order_is_decided_in_this_method": true, "net_moment_μB_per_formula_unit": 0.0, "dimensions_of_bonding": 3, "is_polar": false, "nearest_neighbours_Å": {"Ba–Ba": 4.13, "Ba–Ca": 4.22, "Ba–Sr": 4.24}, "neighbours": {"Ba": "4 Ba (1 at 4.13, 2 at 4.24 and 1 at 4.37 Å), 4 Ca (2 at 4.22 and 2 at 4.54 Å) and 4 Sr (2 at 4.24 and 2 at 4.64 Å) [cuboctahedron]", "Sr": "8 Ba (4 at 4.24 and 4 at 4.64 Å), 2 Sr at 4.24 Å and 2 Ca at 4.25 Å [cuboctahedron]", "Ca": "8 Ba (4 at 4.22 and 4 at 4.54 Å), 2 Ca at 4.24 Å and 2 Sr at 4.25 Å [cuboctahedron]"}, "lowest_mixture_of_other_formulas": [{"formula": "Ba13Sr2", "space_group": "P-1", "share_of_atoms": 0.577, "formation_energy_eV_per_atom": -0.022, "structure_is_from": "Alexandria"}, {"formula": "Sr2Ca", "space_group": "P-3m1", "share_of_atoms": 0.26, "formation_energy_eV_per_atom": -0.01, "structure_is_from": "our own calculations"}, {"formula": "Ca", "share_of_atoms": 0.164}], "energy_above_that_mixture_meV_per_atom": 26}, "notes_on_the_results": {"notes": ["Another structure of this formula, one from OQMD in space group F-43m, lies 5 meV per atom above the crystal, which counts as a tie, and its volume is about 4% smaller.", "Only some starts reach its moments, and DFT often gives such a metal moments that the real one lacks, so this one's may not be real."]}, "run_times": {"relaxation_and_ground_state": ["The learned potential PET-MAD, first guess at the structure, which DFT may not use (4 atoms): 13 s on 4 vCPUs (AMD EPYC).", "r²SCAN single point, 16 runs: from 13 s (4 atoms, 144 k-points, light settings) to 2.5 min (4 atoms, 144 k-points, spin-polarised, light settings) on 4 vCPUs (Intel Xeon), summing to 13 min.", "r²SCAN single point, 4 runs (8 atoms, 80 k-points, spin-polarised, light settings): 12 to 17 s each on 16 vCPUs (Intel Xeon), summing to 56 s.", "r²SCAN relaxation, 11 runs: from 15 s (4 atoms, 162 k-points, spin-polarised, 2 steps) to 4.9 min (8 atoms, 480 k-points, spin-polarised, 8 steps) on 16 vCPUs (Intel Xeon), summing to 14 min.", "r²SCAN single point with band energies (8 atoms, 480 k-points, bands at 172 k-points, spin-polarised): 2.1 min on 16 vCPUs (Intel Xeon).", "Together these used 5.6 vCPU-hours."]}}